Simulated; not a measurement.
{"formula": "Ag3TaS4", "space_group": "P-43m", "property": "band gap", "method": {"name": "HSE06, without phonons or spin–orbit coupling, but for the values that name the coupling", "program": "dft", "known_error": "In our tests on nine compounds of Cu with an early transition metal, HSE06 was usually too wide, by 0.3 eV on average, and in two such oxides of Ag it was within 0.25."}, "notes": ["HSE06's band edges were sought on its k-mesh, at points where the ground state's bands lie at or near their edges, and where its own levels pointed to a narrower gap. So a place that symmetry doesn't fix is usually taken from those bands, and is only rough.", "The change that spin–orbit coupling makes to the gap is from HSE06 made self-consistent with it.", "Coordinates of k are in the reciprocal axes of the conventional cell."], "values": {"band_gap_eV": 2.78, "gap_type": "indirect", "valence_top_at": "R", "conduction_bottom_at": "Γ", "least_direct_gap_eV": 3.3, "least_direct_gap_at": "near k = (0.5, 0.5, 0.39)", "band_gap_with_spin_orbit_eV": 2.73, "least_direct_gap_with_spin_orbit_eV": 3.24}, "structure": {"cell": {"a": 6.015}, "sites": [["Ag", "3c", 0, 0.5, 0.5], ["Ta", "1b", 0.5, 0.5, 0.5], ["S", "4e", 0.2762, 0.2762, 0.2762]], "relaxed_in": "r²SCAN+rVV10", "starting_structure": "a calculated one, made by putting other elements into a structure from the Materials Project or the Crystallography Open Database and relaxing it with the learned potential PET-OMat"}, "ground_state": {"method": "r²SCAN+rVV10", "program": "dft", "energy_above_hull_meV_per_atom": 34, "band_gap_eV": 2.01, "band_gap_with_spin_orbit_eV": 1.96, "magnetic_order": "none"}, "run_times": {"this_property": ["HSE06 single point with band energies, 2 runs (8 atoms): 12 s (3×3×3 k-mesh, bands at 2 k-points) and 20 s (54 k-points, bands at 3 k-points) on 16 vCPUs (AMD EPYC).", "HSE06+SOC single point with band energies (8 atoms, 3×3×3 k-mesh, bands at 2 k-points): 71 s on 16 vCPUs (AMD EPYC).", "Together these used 27 vCPU-minutes."]}}